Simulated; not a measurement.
{"formula": "Ti4PdCu", "space_group": "Cmmm", "property": "relaxed structure and formation energy", "method": {"name": "r²SCAN", "program": "dft", "known_error": "On alloys and other crystals with few anions or none in our tests, it missed measured formation enthalpies by 0.05 eV per atom and volumes by 1.5% on average. Its competing phases and elements may have used any of our builds. Put on one zero, their energies agreed within 0.13 meV per atom in nine of ten, but about one magnetic run in fifty ended in another state."}, "notes": ["The hull is built from a list of measured and predicted phases of these elements, in the same method. Most of those were relaxed by a learned potential and then loosely by DFT, which in a few left the potential's cell as it was.", "In our tests the cohesive energies of 22 transition metals missed by 0.4 eV per atom on average, and a compound carries its elements' errors in proportion.", "The states at the Fermi level are averaged over about 0.1 eV.", "A label such as Ti1 counts that element's sites, in the structure's order.", "The formation energy is relative to ω-Ti (lower in r²SCAN than its usual form), fcc Pd (ferromagnetic in r²SCAN, unlike the real metal; the moments lower that metal by about 10 meV per Pd atom) and fcc Cu.", "Our list of phases has no other structure of this formula, so none was compared."], "structure": {"cell": {"a": 4.138, "b": 10.972, "c": 4.136}, "sites": [["Ti", "4i", 0, 0.337, 0], ["Ti", "4j", 0, 0.1645, 0.5], ["Pd", "2a", 0, 0, 0], ["Cu", "2c", 0.5, 0, 0.5]], "relaxed_in": "r²SCAN", "before_relaxation": {"source": "a calculated one from the Open Quantum Materials Database", "space_group": "Cmmm", "cell": {"a": 4.128, "b": 11.055, "c": 4.126}, "sites": [["Ti", "4i", 0, 0.3353, 0], ["Ti", "4j", 0, 0.166, 0.5], ["Pd", "2a", 0, 0, 0], ["Cu", "2c", 0.5, 0, 0.5]]}}, "values": {"formation_energy_eV_per_atom": -0.275, "energy_above_hull_meV_per_atom": 10, "cohesive_energy_eV_per_atom": 4.73, "band_gap_eV": 0.0, "states_at_fermi_level_per_eV_per_atom": 0.6, "unenhanced_sommerfeld_coefficient_mJ_per_K2_per_mol_of_atoms": 1.41, "density_g_per_cm3": 6.39, "volume_Å3_per_atom": 15.65, "magnetic_order": "none", "dimensions_of_bonding": 3, "is_polar": false, "nearest_neighbours_Å": {"Ti–Cu": 2.73, "Ti–Pd": 2.73}, "neighbours": {"Ti1": "2 Cu at 2.73 Å, 2 Pd at 2.73 Å and 8 Ti (2 at 2.80, 2 at 2.82 and 4 at 2.93 Å) [cuboctahedron]", "Ti2": "2 Pd at 2.74 Å, 2 Cu at 2.75 Å and 8 Ti (2 at 2.79, 2 at 2.80 and 4 at 2.93 Å) [cuboctahedron]", "Pd": "8 Ti (4 at 2.73 and 4 at 2.74 Å) and 4 Cu at 2.93 Å [cuboctahedron]", "Cu": "8 Ti (4 at 2.73 and 4 at 2.75 Å) and 4 Pd at 2.93 Å [cuboctahedron]"}, "lowest_mixture_of_other_formulas": [{"formula": "Ti2Cu", "space_group": "I4/mmm", "share_of_atoms": 0.5, "formation_energy_eV_per_atom": -0.117, "structure_is_from": "the Materials Project"}, {"formula": "Ti2Pd", "space_group": "I4/mmm", "share_of_atoms": 0.5, "formation_energy_eV_per_atom": -0.453, "structure_is_from": "the Materials Project"}], "energy_above_that_mixture_meV_per_atom": 10}, "notes_on_the_results": {"notes": ["DFT reaches this structure both by itself and after a learned potential has taken the relaxation's first steps. No distortion of lower symmetry was looked for, except any that an order of spins or orbitals brings, so the crystal may be unstable against one.", "No lower state came from starting with parallel or opposed spins."]}, "run_times": {"relaxation_and_ground_state": ["The learned potential PET-MAD, first guess at the structure, which DFT may not use (6 atoms): 9 s on 4 vCPUs (AMD EPYC).", "r²SCAN single point, 14 runs: from 5 s (6 atoms, 576 k-points, light settings) to 32 s (12 atoms, 240 k-points, spin-polarised, light settings) on 4 vCPUs, summing to 4.0 min.", "r²SCAN relaxation, 3 runs (6 atoms): from 6 s (160 k-points, 4 steps) to 19 s (400 k-points, 6 steps) on 4 vCPUs, summing to 43 s.", "r²SCAN single point with band energies (6 atoms, 480 k-points, bands at 347 k-points): 18 s on 16 vCPUs (AMD EPYC).", "Together these used 24 vCPU-minutes."]}}